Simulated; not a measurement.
{"formula": "CrMnGaC", "space_group": "P-3m1", "property": "orbital make-up of the electronic states", "method": {"name": "r²SCAN, with Löwdin's projections of the states", "program": "our DFT code", "known_error": "In our tests on 61 crystals, our DFT code and VASP agreed within 0.05 eV on a centre and 1 point on a share nine times in ten, but another choice of orbitals often changes a share by 10 to 60% of itself, and typically moves a centre by 0.1 eV, or by 0.3 for an early metal's d and 0.7 for a metal's p."}, "notes": ["Our DFT code projects the states on free atoms' orbitals, made orthogonal by Löwdin's method, and our own script averages over energy, so counts and shares are approximate.", "A shell's centre is the mean energy of the middle 80% of its filled states, over all its element's atoms, and its marks are the means around their 10% and 90% points. Its count includes its share of the bonds, so a formally empty shell has one too.", "Energies are from the Fermi level, and states are counted down to −12 eV, or −17 for Cr 3d, Ga 4s, Ga 4p and C 2p. A shell may have gaps between its marks, so its centre is a mean and needn't be a level. Weight in a distant band can pull a mark far out, and the centre too.", "Densities of states are of both spins, and are converged to about 5%, except beside narrow peaks and in dips. Those at the Fermi level are averaged over about 0.1 eV, so beside a steep edge they take in its tail.", "The rest of the states lies in shells that aren't named, such as most elements' outer s, or in no orbital, as between the atoms. Most metals' empty p shells aren't projected on, so their neighbours' counts and shares take in part of that weight.", "The remaining notes are on the crystal's structure and ground state.", "r²SCAN puts the magnetic metals Cr, Fe and Co too low in energy beside many of their compounds, so one that has been made can seem unstable, most of all where that element is among its competing phases.", "r²SCAN can give a metal moments that are too large, or that the real one lacks, and can choose the wrong order."], "caution": "The crystal's structure or ground state is in some doubt; see the notes after the results.", "structure": {"cell": {"a": 2.887, "c": 12.54}, "sites": [["Cr", "2d", "1/3", "2/3", 0.0868], ["Mn", "2d", "1/3", "2/3", 0.4119], ["Ga", "2d", "1/3", "2/3", 0.75], ["C", "1a", 0, 0, 0], ["C", "1b", 0, 0, 0.5]], "relaxed_in": "r²SCAN", "starting_structure": "a calculated one from the Open Quantum Materials Database"}, "values": {"filled_shells": {"Cr 3d": {"electrons_per_atom": 5.1, "centre_eV": -2.66, "lower_mark_eV": -6.5, "upper_mark_eV": -0.5}, "Mn 3d": {"electrons_per_atom": 5.7, "centre_eV": -2.75, "lower_mark_eV": -5.5, "upper_mark_eV": -0.6}, "Ga 4s": {"electrons_per_atom": 1.1, "centre_eV": -6.85, "lower_mark_eV": -10.1, "upper_mark_eV": -3.1}, "Ga 4p": {"electrons_per_atom": 2.3, "centre_eV": -3.93, "lower_mark_eV": null, "upper_mark_eV": -1.3}, "C 2p": {"electrons_per_atom": 3.3, "centre_eV": -4.84, "lower_mark_eV": -6.6, "upper_mark_eV": -2.2}}, "states_at_the_fermi_level_per_eV_per_atom": 0.39, "mean_states_per_eV_per_atom_in_ranges_from_the_fermi_level": {"−1.5 to 0 eV": 0.61, "−0.3 to 0 eV": 0.52, "0 to 0.3 eV": 0.38, "0 to 1.5 eV": 0.6}, "shares_at_the_fermi_level_percent": {"Cr 3d": 45, "Mn 3d": 39, "Ga 4p": 6, "C 2p": 6, "Ga 4s": 1, "the rest": 2}, "states_at_the_fermi_level_per_eV_per_atom_of_its_element": {"Cr 3d": 0.7, "Mn 3d": 0.6, "Ga 4s": 0.017, "Ga 4p": 0.096, "C 2p": 0.094}}, "ground_state": {"method": "r²SCAN", "program": "our DFT code", "energy_above_hull_meV_per_atom": 20, "magnetic_order": "antiferromagnetic"}, "notes_on_the_results": {"notes": ["Part of Ga 4p lies far down, among the s bands, which pull its lower mark down to −8.7 eV, so that isn't given as a value.", "Within 1.5 eV of the Fermi level the density of states, per eV and atom and averaged over about 0.1 eV, is highest (0.85) at +1.10 eV. Within 1.5 eV of the Fermi level it is lowest (0.37) at +0.10 eV.", "The remaining notes are on the crystal's structure and ground state.", "In its magnetic order, a distortion strains the crystal by up to 0.7% and shifts atoms by up to 0.06 Å, which is averaged out in the structure that is given."]}, "run_times": {"this_property": ["Our DFT code, r²SCAN single point with density of states (16 atoms, 1,008 k-points, 7,406-point k-mesh for the density of states, spin-polarised): 4.0 min on 16 vCPUs (AMD EPYC)."]}}